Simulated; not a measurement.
{"series": "CH3N(C)CHC*, on the clean faces of conductors", "what_changes": "the face", "about": "These values are gathered from the members' own records, and the series may have further members that aren't given here. A pair of members is compared in the methods that have both. The methods disagree on it if two put it in opposite orders, each by more than any stated margin, and it's otherwise too close to tell if one is within that margin. Signs are counted likewise. A percentage is null where the mean size is within the margin. Agreement between methods doesn't show that they're right.", "quantities": [{"quantity": "the energy of 4 CH4(g) + NH3(g) → CH3N(C)CHC* + 7.5 H2(g), in eV", "methods_and_checks": ["Plane-wave PAW DFT. rev-vdW-DF2 made the structures and vibrations, from starts that learned potentials proposed, and r²SCAN+rVV10, optB88-vdW and RPBE are single points on those structures. optB88-vdW is close kin to rev-vdW-DF2, so their agreement shows little, and RPBE has no dispersion, so it binds large fragments too weakly. A star marks what is adsorbed. Each fragment is alone in its cell on a clean face, where a film that grows is crowded and rough. Energies are electronic, with no zero-point energy unless they say so. Against 9 binding energies of H, O and small molecules on Ru, Rh and Ir, derived from measurements, the mean absolute error was 0.33 eV (29% of the mean size) in rev-vdW-DF2, 0.49 (43%) in r²SCAN+rVV10, 0.33 (29%) in optB88-vdW and 0.29 (25%) in RPBE. In rev-vdW-DF2, all of them were too strong. RPBE's error is mostly that of NH₃ and two alkanes, which it binds too weakly or not at all. In rev-vdW-DF2, 7 differences between them of over 0.2 eV (0.61 on average) were 25% off, and 100% had the right sign. So rev-vdW-DF2 missed our pass mark (0.2 eV and 25%, with differences under 50% off and 85% right in sign). Trends between faces are barely tested. No measured case had a halogen, a precursor or a large ligand, or was on Mo or a compound."], "members": [{"member": "Co(0001)", "rev-vdW-DF2": 4.67, "r²SCAN+rVV10": 5.82, "optB88-vdW": 4.74, "RPBE": 6.51}, {"member": "Ni(111)", "rev-vdW-DF2": 4.72, "r²SCAN+rVV10": 5.54, "optB88-vdW": 4.76, "RPBE": 6.41}], "agreement": {"margin": 0.05, "all methods but RPBE": {"on_each_member's_sign": {"agree": 2, "disagree": 0}, "on_each_pair's_order": {"agree": 0, "disagree": 0, "too_close_to_tell": 1}}, "all methods": {"on_each_member's_sign": {"agree": 2, "disagree": 0}, "on_each_pair's_order": {"agree": 0, "disagree": 0, "too_close_to_tell": 1}}, "r²SCAN+rVV10 against rev-vdW-DF2": {"on_each_member's_sign": {"agree": 2, "disagree": 0}, "on_each_pair's_order": {"agree": 0, "disagree": 0, "too_close_to_tell": 1}, "mean_difference": 0.985, "mean_absolute_difference_as_percent_of_the_mean_size": 21.0, "mean_absolute_difference_in_changes_between_members_as_percent_of_their_mean_size": null}, "optB88-vdW against rev-vdW-DF2": {"on_each_member's_sign": {"agree": 2, "disagree": 0}, "on_each_pair's_order": {"agree": 0, "disagree": 0, "too_close_to_tell": 1}, "mean_difference": 0.055, "mean_absolute_difference_as_percent_of_the_mean_size": 1.2, "mean_absolute_difference_in_changes_between_members_as_percent_of_their_mean_size": null}, "RPBE against rev-vdW-DF2": {"on_each_member's_sign": {"agree": 2, "disagree": 0}, "on_each_pair's_order": {"agree": 0, "disagree": 0, "too_close_to_tell": 1}, "mean_difference": 1.77, "mean_absolute_difference_as_percent_of_the_mean_size": 37.6, "mean_absolute_difference_in_changes_between_members_as_percent_of_their_mean_size": null}}}]}